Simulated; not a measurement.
{"formula": "SrCaSi", "space_group": "Pnma", "property": "large polarons", "method": {"name": "r²SCAN, by Fröhlich's model and Feynman's solution of it, from the band masses, the Born charges and the vibrations at Γ", "program": "dft", "known_error": "In our tests on six simple semiconductors and halides, the electrons' coupling lay within 20% of the value that follows from measurements in five (listed by Devreese, arXiv:cond-mat/0004497) and was half of it in CuCl (whose measured phonon we took from memory), and holes, edges of d or f bands and compounds of Pb, Bi or Po weren't tested."}, "notes": ["Masses are in electron masses, at the polar phonons' energy from each band edge, and α is the Fröhlich coupling. The model leaves out short-range forces, which can trap a carrier whatever its α.", "Here k is in the reciprocal vectors of the cell that is given."], "caution": "Some of these results are doubtful; see the notes after them.", "values": {"electron_frohlich_coupling": 0.524, "electron_polaron_binding_meV": 15, "electron_polaron_mass_m_e": 0.3, "hole_frohlich_coupling": 0.932, "hole_polaron_binding_meV": 27, "hole_polaron_mass_m_e": null, "mean_longitudinal_polar_phonon_meV": 29}, "structure": {"cell": {"a": 8.098, "b": 4.933, "c": 9.097}, "sites": [["Sr", "4c", 0.0222, 0.25, 0.1794], ["Ca", "4c", 0.1475, 0.25, 0.5744], ["Si", "4c", 0.2681, 0.25, 0.895]], "relaxed_in": "r²SCAN", "starting_structure": "a measured one from the Crystallography Open Database"}, "ground_state": {"method": "r²SCAN", "program": "dft", "energy_above_hull_meV_per_atom": 0, "magnetic_order": "none"}, "notes_on_the_results": {"notes": ["ε∞ is 12.16 and ε₀ is 24.6, and 1/ε∞ − 1/ε₀, as a mean over directions, is 0.0415. The longitudinal polar modes that screen most lie between 17 and 34 meV.", "Electrons, at Γ: the conductivity mass is 0.26, and α uses ⟨√m⟩² = 0.33. Summed over the polar modes, α is 0.52, and with a mean phonon of 29 meV the length √(ħ/2mω) is 20.0 Å. The polaron is bound by 15.1 meV, and its mass is 0.30. With the band's anisotropy, the coupling adds to the polaron's mass, to first order, as α = 0.68 would in a round band. By direction and band, the masses run from about 0.12 to 0.81 or more, so one mass stands for them only roughly.", "Holes, at a point near k = (0, 0.04, 0): the conductivity mass is 0.70, and α uses ⟨√m⟩² = 1.0. Summed over the polar modes, α is 0.93, and with a mean phonon of 29 meV the length √(ħ/2mω) is 11.3 Å. The polaron is bound by 27.1 meV, and its mass is 0.91. With the band's anisotropy, the coupling adds to the polaron's mass, to first order, as α = 1.47 would in a round band. By direction and band, the masses run from about 0.24 to 5.6 or more, so one mass stands for them only roughly. The conductivity mass and the polaron's mass are unsure, since they depend on how the band is interpolated and averaged between the calculated directions. So the polaron's mass counts as no value.", "Each band within 0.12 eV of an edge is calculated out to 0.4 Å⁻¹ from it, and interpolated smoothly between the calculated directions. The conductivity mass is from the carriers' mean squared speed in those bands, by Boltzmann's weights. Their kT is set to two fifths of the phonons' energy, so that a parabolic band's current would be carried at that energy.", "For the coupling and the range of masses, a band is taken as a parabola in each direction, which understates α and the polaron's mass where it flattens further out. Where it doesn't reach the phonons' energy, the parabola is fitted where it comes nearest to that, and is rough. In the coupling, a split-off band counts by its Boltzmann factor at 300 K, or is left out if it's over 0.04 eV away and flat in some direction. A polaron's mass is the conductivity mass times the factor that Feynman's whole solution gives for the ellipsoid that best fits its band.", "With so narrow a calculated gap, ε∞ and a light band's mass can be far off, and the polarons' values with them.", "The remaining notes are on the crystal's structure and ground state.", "At its size, the gap in r²SCAN is typically 20 to 40% too narrow, by our tests, and can be under half the real one."]}, "run_times": {"this_property": ["r²SCAN DFPT Γ-point phonons, permittivity and Born charges with their ground state (12 atoms, 108 k-points, 500-point k-mesh for the density and further k-points of its own for the field's response): 2.3 min on 16 vCPUs (AMD EPYC).", "r²SCAN single point with band energies, 2 runs (12 atoms, 60 k-points): 8 s (bands at 56 k-points) and 10 s (bands at 99 k-points) on 16 vCPUs (AMD EPYC).", "r²SCAN single point with band energies, 2 runs (12 atoms, 60 k-points): 10 s (bands at 1 k-point) and 34 s (bands at 169 k-points) on 4 vCPUs.", "Together these used 45 vCPU-minutes."]}}